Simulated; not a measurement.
{"step": "CH2CN* → CHCN* + H*", "face": "NiSi(010)", "about": "Part of a network of reactions for the thermal atomic layer deposition of NiSi on itself. The slab was cut from the crystal at rev-vdW-DF2's lattice (a = 5.156, b = 3.364, c = 5.600 Å), and is 6.7 Å thick, with its lowest 40% of atoms held and Ni and Si outermost. In rev-vdW-DF2 its surface energy is 16% above that of the lowest face that was tried, (111), at chemical potentials midway between those of the film's equilibria with its two neighbouring solids. In rev-vdW-DF2's tests of this slab with Cl, CO and an adatom, a finer k-mesh than the energies' moved an energy of adsorption by up to 0.01 eV (0.9%), a wider cell (where the site was the same) by 0.05 eV (3.9%), and more held layers by 0.03 eV (2.3%), where the percentages are of those energies' mean size. Large adsorbates in the wide cell also shift the top atoms sideways, by up to 0.5 Å, which those tests don't cover. ", "method": "Plane-wave PAW DFT in our DFT code. rev-vdW-DF2 made the structures and vibrations, from starts that learned potentials proposed, and r²SCAN+rVV10, optB88-vdW and RPBE are single points on those structures. optB88-vdW is close kin to rev-vdW-DF2, so their agreement shows little, and RPBE has no dispersion, so it binds large fragments too weakly. A star marks what is adsorbed. Each fragment is alone in its cell on a clean face, where a film that grows is crowded and rough. Energies are electronic, with no zero-point energy unless they say so. The slab is Ni40Si40, with its lowest 32 atoms held, in a cell of 1.16 nm² by 22.5 Å, with a dipole correction. Its k-mesh is 2×2 shifted for structures and 3×3 shifted for energies, which are extrapolated from a Gaussian smearing of 0.2 eV. Each energy had a search for lower electronic states. rev-vdW-DF2's also tested for a magnet, and the other methods have spin only where it found one. Wavenumbers are with the slab held still, so by the reduced mass the stretch of a bond to one of its atoms is too low, by up to about half where that atom is much the lighter. Reactants and products are each at their lowest found, and apart, from runs that aren't among those timed here. Atoms count as bonded within 1.22 times the sum of their covalent radii plus 0.1 Å, and hollows of different stacking aren't told apart.", "search": "The learned potential PET-MAD began 18 scans and 40 guesses with the bonds half made, and refined the lowest, which it also tried at 24 other places. Another learned potential climbed from 32 copies of the lowest tops. DFT tried 3 of the lowest paths, and a lower one may exist. Moves between sites and conformers are taken to be faster than the step. One calculator jumped between all these structures, which is the likely cause of any warning on its trajectory's energy.", "known_errors": ["Against 15 barriers of small molecules on Ru, Rh, Ir and NiAl, derived from measurements (three are those of functionals that match molecular beams, one of them RPBE), the mean absolute error was 0.41 eV (46% of the mean size) in rev-vdW-DF2, 0.50 (55%) in r²SCAN+rVV10, 0.35 (39%) in optB88-vdW and 0.16 (18%) in RPBE. On average rev-vdW-DF2 put the 7 from the gas 0.56 eV (77%) too low, the 5 splittings on the surface 0.29 eV (31%) too low and the 3 recombinations 0.28 eV (22%) too high. In rev-vdW-DF2, 29 differences between them of over 0.2 eV (0.87 on average) were 58% off, and 86% had the right sign. So rev-vdW-DF2 missed our pass mark (0.2 eV and 25%, with differences under 50% off and 85% right in sign). RPBE met it. Trends between faces are barely tested. No measured case had a halogen, a precursor or a large ligand, or was on Mo or a silicide.", "A random 162 steps were searched again on PET-MAD alone, about three times as hard and from another seed. In rev-vdW-DF2 its top was over 0.1 eV lower (about 14% of a typical barrier) in 24, and that much higher in 11. Only 10 of the lower ones were converged saddles that lead to the products, and those were at most 0.5 eV lower.", "As a test of the program alone, VASP made r²SCAN+rVV10 single points on the same structures for 1099 steps of smaller fragments without spin. Its barriers differed from our DFT code's by a mean 0.004 eV (0.6% of their mean size), and by at most 0.03."], "outcome": "The top is a saddle that was converged on DFT's forces, with a negative curvature along its mode. DFT relaxations from its two sides gave the structures before and after it. Those could stop at 0.05 eV/Å, so either may be a shelf and no true minimum.", "top_above_the_reactants_eV": {"rev-vdW-DF2": 1.24, "r²SCAN+rVV10": 1.24, "optB88-vdW": 1.23, "RPBE": 1.14, "range": "0.10 eV, 8% of their mean size (0.01 eV without RPBE)"}, "reaction_energy_eV": {"rev-vdW-DF2": 0.4, "r²SCAN+rVV10": 0.25, "optB88-vdW": 0.38, "RPBE": 0.34, "range": "0.15 eV, 44% of their mean size (0.15 eV without RPBE)", "signs": "agree"}, "rates": {"about": "By transition-state theory, at kT/h over the highest in free energy of the top and the two sides, with no tunnelling, diffusion or count of equivalent paths. Where two fragments meet, a constant is per site, and is to be multiplied by both coverages. The adsorbate's atoms vibrate harmonically on a rigid slab, with imaginary modes and those under 50 cm⁻¹ raised to that, which understates the entropy of what is loosely bound.", "°C": [200, 300, 400], "forward": {"rev-vdW-DF2_zero_point_change_to_the_top_eV": -0.19, "rev-vdW-DF2_prefactor_over_the_top_at_300_°C_per_s": "3.3e+13", "log10_rate_constant_per_s": {"rev-vdW-DF2": [2.2, 4.2, 5.7], "r²SCAN+rVV10": [2.2, 4.2, 5.7], "optB88-vdW": [2.2, 4.3, 5.8], "RPBE": [3.3, 5.2, 6.5], "range": [1.1, 1.0, 0.8], "range_without_RPBE": [0.0, 0.1, 0.1]}}, "backward": {"rev-vdW-DF2_zero_point_change_to_the_top_eV": -0.07, "rev-vdW-DF2_prefactor_over_the_top_at_300_°C_per_s": "7.5e+12", "log10_rate_constant_per_s": {"rev-vdW-DF2": [4.6, 6.1, 7.1], "r²SCAN+rVV10": [3.0, 4.8, 6.0], "optB88-vdW": [4.5, 6.0, 7.1], "RPBE": [5.1, 6.5, 7.5], "range": [2.1, 1.7, 1.5], "range_without_RPBE": [1.6, 1.3, 1.1]}}}, "in_rev-vdW-DF2": {"apart": {"CH2CN*": "C to 1 Si (×2); N to 1 Ni and 1 Si", "CHCN*": "C to 1 Ni and 1 Si; N to 1 Si", "H*": "H to 1 Si"}, "along_the_path": {"before": {"eV_against_the_top_on_the_structures_mesh": -0.88, "parting_C1–H2_Å": 1.1, "bonded": "C to 1 Si; N to 1 Si"}, "top": {"eV_against_the_top_on_the_structures_mesh": 0.0, "parting_C1–H2_Å": 1.6, "bonded": "C to 1 Si; H to 1 Si; N to 1 Si"}, "after": {"eV_against_the_top_on_the_structures_mesh": -0.69, "parting_C1–H2_Å": 3.14, "bonded": "C to 1 Si; H to 1 Si; N to 1 Si"}}, "at_the_top": {"bonds_to_the_slab_Å": {"C1–Si(s)": [1.95], "H2–Si(s)": [1.71], "N5–Si(s)": [1.8]}, "own_bonds_Å": {"C1–H3": 1.09, "C1–C4": 1.35, "C4–N5": 1.21}, "bader_charge_e": -1.44, "bader_charges_e": {"C1": -0.5, "H2": -0.2, "H3": 0.11, "C4": 0.7, "N5": -1.55}, "work_function_eV": {"clean": 5.01, "with_it": 4.75}, "largest_move_of_a_slab_atom_Å": 0.23, "wavenumbers_cm-1": "1124i 123 188 263 389 413 472 556 665 818 964 1094 1203 1954 3104", "structure_Å": "C1 0.00 0.00 1.79; H2 0.87 -1.29 1.42; H3 -0.71 -0.36 2.53; C4 0.69 1.15 1.92; N5 1.35 2.13 1.68; Si(s) -0.68 0.32 -0.01; Si(s) 1.60 -2.13 0.12; Si(s) 1.73 2.88 0.09"}}, "run_times": ["a search for a fragment's poses with the learned potential PET-MAD (85 atoms): 400 s on 16 vCPUs (AMD EPYC).", "a search for a step's saddles with the learned potential PET-MAD (85 atoms): 769 s on 16 vCPUs (AMD EPYC).", "rev-vdW-DF2 search for a saddle and its ends in our DFT code, with the learned potential PET-MAD choosing the steps (85 atoms): 581 s on 16 vCPUs (AMD EPYC).", "rev-vdW-DF2 relaxation of a slab in our DFT code (80 atoms): 40 s on 16 vCPUs (Intel Xeon).", "rev-vdW-DF2 single point on a slab in our DFT code, with a search for lower electronic states, 3 runs (80 to 85 atoms): 25 to 288 s each on 16 vCPUs (AMD EPYC, Intel Xeon).", "r²SCAN+rVV10 single point on a slab in our DFT code, with a search for lower electronic states, 2 runs (80 to 85 atoms): 243 to 314 s each on 16 vCPUs (Intel Xeon).", "optB88-vdW single point on a slab in our DFT code, with a search for lower electronic states, 2 runs (80 to 85 atoms): 48 to 71 s each on 16 vCPUs (AMD EPYC, Intel Xeon).", "RPBE single point on a slab in our DFT code, with a search for lower electronic states, 2 runs (80 to 85 atoms): 28 to 50 s each on 16 vCPUs (AMD EPYC, Intel Xeon).", "searches for saddles and their ends with a learned potential, and not DFT (85 atoms): 17 s on one shared H100.", "rev-vdW-DF2 force constants of an adsorbate by finite differences in our DFT code (85 atoms): 795 s on 16 vCPUs (Intel Xeon)."]}